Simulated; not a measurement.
{"formula": "AuInI4", "space_group": "I-4", "property": "electric field gradients and quadrupole couplings", "method": {"name": "r²SCAN+rVV10", "program": "dft", "known_error": "These runs use's own PAW data, which differ from the ground state's."}, "notes": ["The gradients are for atoms at rest. Vzz is the tensor's principal value of largest size. A coupling is the size of eQVzz/h, for the isotope's tabulated quadrupole moment Q (Stone, IAEA, INDC(NDS)-0833, 2021).", "Spin–orbit coupling is left out, which can move the gradients at and beside Au, In and I. In our tests it moved some heavy elements' by next to nothing, and Bi's in Bi₂Se₃ by over half.", "The remaining notes are on the crystal's structure and ground state.", "In our tests on compounds of Rh, Ir, Pd, Pt or Au with oxygen or a halogen, the gap in r²SCAN+rVV10 was typically 30 to 50% narrower than HSE06's, which may itself be too wide.", "With spin–orbit coupling a gap in r²SCAN+rVV10 is usually too narrow, so it needn't be nearer the real one than the gap without."], "caution": "Some of these results are doubtful; see the notes after them.", "values": {"sites": {"Au": {"Vzz_1e21_V_per_m2": 0.48, "asymmetry": 0.0, "Vzz_axis": "along c", "isotope": "197Au", "quadrupole_coupling_size_MHz": 6.3, "highest_NQR_line_MHz": 3.15}, "In": {"Vzz_1e21_V_per_m2": 1.27, "asymmetry": 0.0, "isotope": "115In", "quadrupole_coupling_size_MHz": 23.8, "highest_NQR_line_MHz": 3.96}, "I": {"Vzz_1e21_V_per_m2": -48.2, "asymmetry": 0.96, "isotope": "127I", "quadrupole_coupling_size_MHz": 802, "highest_NQR_line_MHz": 213}}}, "structure": {"cell": {"a": 6.203, "c": 12.136}, "sites": [["Au", "2a", 0, 0, 0], ["In", "2c", 0, 0.5, 0.25], ["I", "8g", 0.2762, 0.2574, 0.1236]], "relaxed_in": "r²SCAN+rVV10", "starting_structure": "a calculated one, made by putting other elements into a structure from the Materials Project or the Crystallography Open Database and relaxing it with the learned potential PET-OMat"}, "ground_state": {"method": "r²SCAN+rVV10", "program": "dft", "energy_above_hull_meV_per_atom": 55, "magnetic_order": "none"}, "notes_on_the_results": {"notes": ["By Löwdin's projections in the DFT code, Au's d orbitals hold 9.89 electrons, and dxy + dx²−y² − (dxz + dyz)/2 − dz² is −0.01, with z along the axis of Vzz. These counts move charge from anions to cations, so they compare only between sites with like neighbours, and to about 0.03 electron. A positive imbalance makes Vzz more positive, but uneven p orbitals, which aren't counted, often outweigh it.", "The gradient at Au is less sure than the known error says. Those of linear gold(I) were 11 to 38% too small, and those of square-planar gold(III) up to 1.9 mm/s off, most of all where the measured one is near zero.", "Where the asymmetry is near 1, Vzz's sign and axis say little."]}, "run_times": {"this_property": ["r²SCAN+rVV10 single point with electric field gradients (6 atoms, 200 k-points): 22 s on 4 vCPUs (Intel Xeon).", "r²SCAN+rVV10 single point (6 atoms, 200 k-points): 55 s on 4 vCPUs (Intel Xeon).", "Together these used 5.1 vCPU-minutes."]}}